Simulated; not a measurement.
{"formula": "Ca2Pt2Al3Sn", "space_group": "Cm", "property": "orbital make-up of the electronic states", "method": {"name": "r²SCAN, with Löwdin's projections of the states", "program": "our DFT code", "known_error": "In our tests on 61 crystals, our DFT code and VASP agreed within 0.05 eV on a centre and 1 point on a share nine times in ten, but another choice of orbitals often changes a share by 10 to 60% of itself, and typically moves a centre by 0.1 eV, or by 0.3 for an early metal's d and 0.7 for a metal's p."}, "notes": ["Our DFT code projects the states on free atoms' orbitals, made orthogonal by Löwdin's method, and our own script averages over energy, so counts and shares are approximate.", "A shell's centre is the mean energy of the middle 80% of its filled states, over all its element's atoms, and its marks are the means around their 10% and 90% points. Its count includes its share of the bonds, so a formally empty shell has one too.", "Energies are from the Fermi level, and states are counted down to −12 eV, or −17 for Al 3p, Sn 5s and Sn 5p. A shell may have gaps between its marks, so its centre is a mean and needn't be a level. Weight in a distant band can pull a mark far out, and the centre too.", "Densities of states are of both spins, and are converged to about 5%, except beside narrow peaks and in dips. Those at the Fermi level are averaged over about 0.1 eV, so beside a steep edge they take in its tail.", "The rest of the states lies in shells that aren't named, such as most elements' outer s, or in no orbital, as between the atoms. Most metals' empty p shells aren't projected on, so their neighbours' counts and shares take in part of that weight.", "The empty d shell of Ca is projected on for the shares, and not for the counts.", "The d shell of Ca is wide enough to take in part of the neighbours' states, so its weight at the Fermi level can be too high.", "These states are calculated without spin–orbit coupling, which would split Pt 5d and Sn 5p."], "structure": {"cell": {"a": 10.622, "b": 4.247, "c": 7.251, "beta": 90.31}, "sites": [["Ca", "2a", 0, 0, 0], ["Ca", "2a", 0.1242, 0, 0.4796], ["Pt", "2a", 0.2715, 0, 0.9847], ["Pt", "2a", 0.8404, 0, 0.4724], ["Al", "2a", 0.3941, 0, 0.2875], ["Al", "2a", 0.7199, 0, 0.1731], ["Al", "2a", 0.7239, 0, 0.7876], ["Sn", "2a", 0.425, 0, 0.6852]], "relaxed_in": "r²SCAN", "starting_structure": "a calculated one from the Open Quantum Materials Database"}, "values": {"filled_shells": {"Pt 5d": {"electrons_per_atom": 9.1, "centre_eV": -4.0, "lower_mark_eV": -5.4, "upper_mark_eV": -2.5}, "Al 3p": {"electrons_per_atom": 2.4, "centre_eV": -3.07, "lower_mark_eV": -7.1, "upper_mark_eV": -0.5}, "Sn 5s": {"electrons_per_atom": 1.5, "centre_eV": -7.65, "lower_mark_eV": -9.8, "upper_mark_eV": -2.3}, "Sn 5p": {"electrons_per_atom": 3.1, "centre_eV": -3.12, "lower_mark_eV": -6.4, "upper_mark_eV": -0.6}}, "states_at_the_fermi_level_per_eV_per_atom": 0.36, "mean_states_per_eV_per_atom_in_ranges_from_the_fermi_level": {"−1.5 to 0 eV": 0.44, "−0.3 to 0 eV": 0.38, "0 to 0.3 eV": 0.35, "0 to 1.5 eV": 0.24}, "shares_at_the_fermi_level_percent": {"Al 3p": 37, "Ca 3d": 23, "Sn 5p": 12, "Pt 5d": 11, "Sn 5s": 1, "the rest": 16}, "states_at_the_fermi_level_per_eV_per_atom_of_its_element": {"Ca 3d": 0.33, "Pt 5d": 0.15, "Al 3p": 0.35, "Sn 5s": 0.038, "Sn 5p": 0.33}}, "ground_state": {"method": "r²SCAN", "program": "our DFT code", "energy_above_hull_meV_per_atom": 60, "magnetic_order": "none"}, "notes_on_the_results": {"notes": ["Within 1.5 eV of the Fermi level the density of states, per eV and atom and averaged over about 0.1 eV, is highest (0.56) at −1.25 eV. Within 1.5 eV of the Fermi level it is lowest (0.15) at +1.25 eV."]}, "run_times": {"this_property": ["Our DFT code, r²SCAN single point with density of states, 2 runs (8 atoms, 405 k-points, 2,601-point k-mesh for the density of states): 43 to 58 s each on 16 vCPUs (AMD EPYC).", "Of these, the runs added for the analysis of the shells (methods run: r²SCAN) used 11 vCPU-minutes.", "Of these, the runs added for the analysis of the Fermi level (methods run: r²SCAN) used 15 vCPU-minutes.", "A calculation may also rest on runs that weren't added for it."]}}